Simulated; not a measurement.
{"series": "Guests as interstitials at the coincidence interface of tetragonal MoSi2(110) with hcp Co(0001)", "what_changes": "the guest", "about": "These values are gathered from the members' own records, and the series may have further members that aren't given here. A pair of members is compared in the methods that have both. The methods disagree on it if two put it in opposite orders, each by more than any stated margin, and it's otherwise too close to tell if one is within that margin. Signs are counted likewise. A percentage is null where the mean size is within the margin. Agreement between methods doesn't show that they're right.", "quantities": [{"quantity": "segregation energy, in eV: the guest's lowest form at the interface less its lowest in the bulk, so negative where it's bound", "methods_and_checks": ["A guest is kept to its named sort of site, in the bulk too, though it may prefer another. In our tests on 6 cases at interfaces, twice the area moved the lowest segregation energy by 0.04 eV on average (8% of the mean size, and at most 0.11 eV), and the change in the work of separation by 0.07 eV on average (8% of the mean size, and at most 0.18 eV). Harder searches on other potentials found a form over 0.05 eV lower, in the bulk or at the interface, in none of 20 random cases, and on the faces in 4 of 20. None of those tests had a compound wire or SiO2. An added guest in a conducting compound has many forms. The perfect crystal's energy, from which a segregation energy counts, is corrected to a cell of 432 sites, by a method's own change there, or else by that of r²SCAN (or RPBE, for RPBE+D4). In MoSi2 and WSi2 a defect's energy can converge slowly with the cell's size. So a weak binding's sign may differ at a lower coverage. Too few measurements could be compared to pass or fail our segregation energies at interfaces. Against the only one, a loosely measured enthalpy at Al's interface with Al₂O₃, r²SCAN bound the guest too weakly, by 57% of the measured size."], "members": [{"member": "H as an interstitial"}, {"member": "B as an interstitial"}, {"member": "C as an interstitial"}, {"member": "N as an interstitial"}, {"member": "O as an interstitial"}, {"member": "F as an interstitial"}]}, {"quantity": "change in the ideal work of separation, in eV for each guest, when the interface is parted into two free faces, with the guest on the face of the wire", "methods_and_checks": ["A guest is kept to its named sort of site, in the bulk too, though it may prefer another. In our tests on 6 cases at interfaces, twice the area moved the lowest segregation energy by 0.04 eV on average (8% of the mean size, and at most 0.11 eV), and the change in the work of separation by 0.07 eV on average (8% of the mean size, and at most 0.18 eV). Harder searches on other potentials found a form over 0.05 eV lower, in the bulk or at the interface, in none of 20 random cases, and on the faces in 4 of 20. None of those tests had a compound wire or SiO2. An added guest in a conducting compound has many forms. This sort missed its lab check, of the sign of a guest's effect on adhesion. With the guest in the lowest form that counted on either face, r²SCAN (in some cases r²SCAN+rVV10) had the right sign in 12 of 13 cases where it lowers a measured adhesion, and in 6 of 11 where it raises one (3 of 11 before we found values on oxides' faces unsound, and stopped counting them). With the guest kept on the wire's face those were 9 of 13 and 9 of 11. Most of the measurements are loose, and a bare face can be far more reactive than a real one."], "members": [{"member": "H as an interstitial"}, {"member": "B as an interstitial"}, {"member": "C as an interstitial"}, {"member": "N as an interstitial"}, {"member": "O as an interstitial"}, {"member": "F as an interstitial"}]}, {"quantity": "change in the ideal work of separation, in eV for each guest, when the interface is parted into two free faces, with the guest on the face of the other material", "methods_and_checks": ["A guest is kept to its named sort of site, in the bulk too, though it may prefer another. In our tests on 6 cases at interfaces, twice the area moved the lowest segregation energy by 0.04 eV on average (8% of the mean size, and at most 0.11 eV), and the change in the work of separation by 0.07 eV on average (8% of the mean size, and at most 0.18 eV). Harder searches on other potentials found a form over 0.05 eV lower, in the bulk or at the interface, in none of 20 random cases, and on the faces in 4 of 20. None of those tests had a compound wire or SiO2. An added guest in a conducting compound has many forms. This sort missed its lab check, of the sign of a guest's effect on adhesion. With the guest in the lowest form that counted on either face, r²SCAN (in some cases r²SCAN+rVV10) had the right sign in 12 of 13 cases where it lowers a measured adhesion, and in 6 of 11 where it raises one (3 of 11 before we found values on oxides' faces unsound, and stopped counting them). With the guest kept on the wire's face those were 9 of 13 and 9 of 11. Most of the measurements are loose, and a bare face can be far more reactive than a real one."], "members": [{"member": "H as an interstitial"}, {"member": "B as an interstitial"}, {"member": "C as an interstitial"}, {"member": "N as an interstitial"}, {"member": "O as an interstitial"}, {"member": "F as an interstitial"}]}]}